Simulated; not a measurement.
{"formula": "CuAgAu4", "space_group": "Cmmm", "property": "electric field gradients and quadrupole couplings", "method": {"name": "r²SCAN", "program": "dft", "known_error": "These runs use's own PAW data, which differ from the ground state's."}, "notes": ["The gradients are for atoms at rest. Vzz is the tensor's principal value of largest size. A coupling is the size of eQVzz/h, for the isotope's tabulated quadrupole moment Q (Stone, IAEA, INDC(NDS)-0833, 2021). A site's number counts its element's sites in the structure's order.", "Spin–orbit coupling is left out, which can move the gradients at and beside Au. In our tests it moved some heavy elements' by next to nothing, and Bi's in Bi₂Se₃ by over half."], "caution": "Some of these results are doubtful; see the notes after them.", "structure": {"cell": {"a": 4.813, "b": 8.704, "c": 4.792}, "sites": [["Cu", "2a", 0, 0, 0], ["Ag", "2c", 0.5, 0, 0.5], ["Au", "4i", 0, 0.3351, 0], ["Au", "4j", 0, 0.1608, 0.5]], "relaxed_in": "r²SCAN", "starting_structure": "a calculated one from the Alexandria database"}, "values": {"sites": {"Cu": {"Vzz_1e21_V_per_m2": null}, "Ag": {"Vzz_1e21_V_per_m2": null}, "Au1": {"Vzz_1e21_V_per_m2": -4.7, "asymmetry": 0.18, "Vzz_axis": "along b (along its bonds to Au and Cu)", "isotope": "197Au", "quadrupole_coupling_size_MHz": 62.1, "highest_NQR_line_MHz": 31.2}, "Au2": {"Vzz_1e21_V_per_m2": -6.05, "asymmetry": 0.06, "Vzz_axis": "along b (along its bonds to Ag and Au)", "isotope": "197Au", "quadrupole_coupling_size_MHz": 80.1, "highest_NQR_line_MHz": 40.1}}}, "ground_state": {"method": "r²SCAN", "program": "dft", "energy_above_hull_meV_per_atom": 59, "magnetic_order": "none"}, "notes_on_the_results": {"notes": ["In 10²¹ V/m², Vzz comes out as +0.25 (asymmetry 0.46) at Cu and −0.32 (asymmetry 0.46) at Ag. That isn't given as a value, since it changes much with the k-points.", "At Au2, a coarser mesh of k-points changes the gradient by 6%.", "By Löwdin's projections in the DFT code, Au1's d orbitals hold 9.79 electrons, and dxy + dx²−y² − (dxz + dyz)/2 − dz² is +0.01, with z along the axis of Vzz; Au2's d orbitals hold 9.79 electrons, and dxy + dx²−y² − (dxz + dyz)/2 − dz² is +0.01, with z along the axis of Vzz. These counts move charge from anions to cations, so they compare only between sites with like neighbours, and to about 0.03 electron. A positive imbalance makes Vzz more positive, but uneven p orbitals, which aren't counted, often outweigh it.", "The gradient at Au1 and Au2 is less sure than the known error says. Those of linear gold(I) were 11 to 38% too small, and those of square-planar gold(III) up to 1.9 mm/s off, most of all where the measured one is near zero."]}, "run_times": {"this_property": ["r²SCAN single point with electric field gradients (6 atoms, 3,888 k-points): 58 s on 4 vCPUs (Intel Xeon).", "r²SCAN single point with electric field gradients on a coarser k-mesh as a check (6 atoms, 1,890 k-points): 35 s on 4 vCPUs (Intel Xeon).", "r²SCAN single point (6 atoms, 800 k-points): 22 s on 4 vCPUs (AMD EPYC).", "Together these used 7.7 vCPU-minutes."]}}